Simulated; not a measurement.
{"formula": "CuSO4", "space_group": "Pnma", "property": "an error bar on a formation energy", "method": {"name": "BEEF-vdW's ensemble, starting from the crystal as relaxed in r²SCAN+U (U = 3 eV on Cu)", "program": "VASP 6.6.1", "settings": {"compare": "elements"}, "run_in": "BEEF-vdW", "as_run": ["Energies in BEEF-vdW, by VASP. Each spread is one standard deviation over its ensemble of functionals, with the structures and densities held.", "The crystal was relaxed again in BEEF-vdW, from its ground state's magnetic order, and its volume grew by 8.4%."], "by_quantity": ["formation energy: BEEF-vdW, with its ensemble's spread"], "in_general": "The crystal, its elements and competing phases are relaxed in BEEF-vdW, which has an ensemble of variants (Wellendorff et al., 2012). All variants are GGAs with the same dispersion, so their spread misses shared errors. Of our 124 nonmagnetic compounds, 65% had a measured enthalpy within one spread. BEEF-vdW's formation enthalpies averaged 0.18 eV per atom too shallow for insulators, 0.12 for carbides, nitrides and borides, and about right for intermetallics. VASP gives the energies, their parts, forces and stresses, and ASE makes the ensemble's members from the parts. Our own scripts step the structures to their minima, take differences between phases, and work out the members' spread and shares."}, "notes": ["Energies in BEEF-vdW, by VASP. Each spread is one standard deviation over its ensemble of functionals, with the structures and densities held.", "It wasn't set against any competing phase.", "BEEF-vdW is run without the Hubbard U that the ground state had on Cu, so a partly filled shell's gap may shrink or close.", "All the ensemble's functionals are GGAs, so its spread leaves out what a U or exact exchange would do to d or f electrons with moments. Our 124 test compounds had no moments."], "caution": "Some of these results are doubtful; see the notes after them.", "structure": {"cell": {"a": 8.424, "b": 6.659, "c": 4.842}, "sites": [["Cu", "4a", 0, 0, 0], ["S", "4c", 0.1827, 0.25, 0.4514], ["O", "4c", 0.1314, 0.25, 0.7388], ["O", "4c", 0.3633, 0.25, 0.4334], ["O", "8d", 0.1306, 0.0651, 0.3118]], "relaxed_in": "r²SCAN+U (U = 3 eV on Cu)", "starting_structure": "a measured one from the Crystallography Open Database"}, "values": {"formation_energy_in_BEEF-vdW_in_eV_per_atom": "-1.006 (relaxed again to a volume 8% larger than its ground state's)", "spread_of_the_formation_energy_over_BEEF-vdW's_ensemble_in_eV_per_atom": "0.129 (relaxed again to a volume 8% larger than its ground state's)"}, "notes_on_the_results": {"notes": ["The crystal was relaxed again in BEEF-vdW, from its ground state's magnetic order, and its volume grew by 8.4%.", "Formation energy: −1.006 eV per atom, with a spread of 0.129, from fcc Cu (space group Fm-3m), orthorhombic S₈ (space group Fddd) and O₂ molecules.", "In BEEF-vdW the crystal relaxed again to a volume 8% larger than its ground state's. So a difference from a value for the ground state's structure may be partly the structure's."], "on_the_method": {"uncertainty_of_the_calculation": {"formation energy": "0.13 eV per atom"}}}, "run_times": {"this_calculation": ["VASP, BEEF-vdW single point, 3 runs (24 atoms, spin-polarised): from 51 s (24 k-points, light settings) to 3.5 min (96 k-points) on 32 vCPUs (Intel Xeon), summing to 6.8 min.", "The learned potential PET-OMat, finite-difference Hessian to precondition DFT's relaxation (24 atoms): 11 s on 4 vCPUs (AMD EPYC).", "VASP, BEEF-vdW relaxation (24 atoms, 54 k-points, spin-polarised, 5 steps): 7.5 min on 32 vCPUs (Intel Xeon).", "VASP, BEEF-vdW single point with its error ensemble, 2 runs: 2.6 min (24 atoms, 72 k-points, spin-polarised) and 2.8 min (32 atoms, 32 k-points) on 32 vCPUs.", "VASP, BEEF-vdW single point with its error ensemble, 2 runs: 12 s (1 atom, 20×20×20 k-mesh) and 4.4 min (2 atoms, 1 k-point, spin-polarised) on 16 vCPUs (AMD EPYC).", "Together these used 12 vCPU-hours."]}}